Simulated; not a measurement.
{"step": "SiCl2* → SiCl* + Cl*", "face": "Ru(0001)", "about": "Part of a network of reactions for the thermal atomic layer deposition of Ru on itself. The slab was cut from the crystal at rev-vdW-DF2's lattice (a = 2.711, c = 4.276 Å), and is 6.4 Å thick, with its lowest 50% of atoms held. In rev-vdW-DF2's tests of this slab with Cl, CO and an adatom, a finer k-mesh than the energies' moved an energy of adsorption by up to 0.01 eV (0.5%), a wider cell (where the site was the same) by 0.01 eV (0.6%), and more held layers by 0.07 eV (3.3%), where the percentages are of those energies' mean size.", "method": "Plane-wave PAW DFT in our DFT code. rev-vdW-DF2 made the structures and vibrations, from starts that learned potentials proposed, and r²SCAN+rVV10, optB88-vdW and RPBE are single points on those structures. optB88-vdW is close kin to rev-vdW-DF2, so their agreement shows little, and RPBE has no dispersion, so it binds large fragments too weakly. A star marks what is adsorbed. Each fragment is alone in its cell on a clean face, where a film that grows is crowded and rough. Energies are electronic, with no zero-point energy unless they say so. The slab is Ru64, with its lowest 32 atoms held, in a cell of 1.02 nm² by 22.5 Å, with a dipole correction. Its k-mesh is 2×2 shifted for structures and 3×3 shifted for energies, which are extrapolated from a Gaussian smearing of 0.2 eV. Each energy had a search for lower electronic states. rev-vdW-DF2's also tested for a magnet, and the other methods have spin only where it found one. Wavenumbers are with the slab held still, so by the reduced mass the stretch of a bond to one of its atoms is too low, by up to about half where that atom is much the lighter. Reactants and products are each at their lowest found, and apart, from runs that aren't among those timed here. Free molecules and solids were relaxed in rev-vdW-DF2 too, in cells and meshes of their own, and each method has one cutoff for them and the slab. Atoms count as bonded within 1.22 times the sum of their covalent radii plus 0.1 Å, and hollows of different stacking aren't told apart.", "search": "The learned potential PET-MAD began 18 scans and 40 guesses with the bonds half made, and refined the lowest, which it also tried at 24 other places. Another learned potential climbed from 32 copies of the lowest tops. DFT tried 4 of the lowest paths, and a lower one may exist. Moves between sites and conformers are taken to be faster than the step. One calculator jumped between all these structures, which is the likely cause of any warning on its trajectory's energy.", "known_errors": ["Against 15 barriers of small molecules on Ru, Rh, Ir and NiAl, derived from measurements (three are those of functionals that match molecular beams, one of them RPBE), the mean absolute error was 0.41 eV (46% of the mean size) in rev-vdW-DF2, 0.50 (55%) in r²SCAN+rVV10, 0.35 (39%) in optB88-vdW and 0.16 (18%) in RPBE. On average rev-vdW-DF2 put the 7 from the gas 0.56 eV (77%) too low, the 5 splittings on the surface 0.29 eV (31%) too low and the 3 recombinations 0.28 eV (22%) too high. In rev-vdW-DF2, 29 differences between them of over 0.2 eV (0.87 on average) were 58% off, and 86% had the right sign. So rev-vdW-DF2 missed our pass mark (0.2 eV and 25%, with differences under 50% off and 85% right in sign). RPBE met it. Trends between faces are barely tested. No measured case had a halogen, a precursor or a large ligand, or was on Mo or a silicide.", "A random 162 steps were searched again on PET-MAD alone, about three times as hard and from another seed. In rev-vdW-DF2 its top was over 0.1 eV lower (about 14% of a typical barrier) in 24, and that much higher in 11. Only 10 of the lower ones were converged saddles that lead to the products, and those were at most 0.5 eV lower.", "As a test of the program alone, VASP made r²SCAN+rVV10 single points on the same structures for 1099 steps of smaller fragments without spin. Its barriers differed from our DFT code's by a mean 0.004 eV (0.6% of their mean size), and by at most 0.03."], "outcome": "The top is a saddle that was converged on DFT's forces, with a negative curvature along its mode. DFT relaxations from its two sides gave the structures before and after it. Those could stop at 0.05 eV/Å, so either may be a shelf and no true minimum.", "top_above_the_reactants_eV": {"rev-vdW-DF2": 0.09, "r²SCAN+rVV10": 0.08, "optB88-vdW": 0.1, "RPBE": 0.12, "range": "0.04 eV, of values near zero (0.02 eV without RPBE)"}, "top_above_the_free_molecule_eV": {"rev-vdW-DF2": -3.27, "r²SCAN+rVV10": -3.82, "optB88-vdW": -3.16, "RPBE": -2.37, "range": "1.45 eV, 46% of their mean size (0.66 eV without RPBE)", "signs": "agree"}, "reaction_energy_eV": {"rev-vdW-DF2": -0.84, "r²SCAN+rVV10": -0.92, "optB88-vdW": -0.77, "RPBE": -0.71, "range": "0.21 eV, 26% of their mean size (0.15 eV without RPBE)", "signs": "agree"}, "rates": {"about": "By transition-state theory, at kT/h over the highest in free energy of the top and the two sides, with no tunnelling, diffusion or count of equivalent paths. Where two fragments meet, a constant is per site, and is to be multiplied by both coverages. The adsorbate's atoms vibrate harmonically on a rigid slab, with imaginary modes and those under 50 cm⁻¹ raised to that, which understates the entropy of what is loosely bound.", "°C": [200, 300, 400], "forward": {"rev-vdW-DF2_zero_point_change_to_the_top_eV": -0.01, "rev-vdW-DF2_prefactor_over_the_top_at_300_°C_per_s": "3.9e+12", "log10_rate_constant_per_s": {"rev-vdW-DF2": [11.8, 11.9, 12.0], "r²SCAN+rVV10": [11.9, 12.0, 12.1], "optB88-vdW": [11.6, 11.8, 11.9], "RPBE": [11.4, 11.7, 11.8], "range": [0.5, 0.3, 0.3], "range_without_RPBE": [0.3, 0.2, 0.2]}}, "backward": {"rev-vdW-DF2_zero_point_change_to_the_top_eV": -0.01, "rev-vdW-DF2_prefactor_over_the_top_at_300_°C_per_s": "7.0e+12", "log10_rate_constant_per_s": {"rev-vdW-DF2": [3.1, 4.9, 6.1], "r²SCAN+rVV10": [2.3, 4.2, 5.5], "optB88-vdW": [3.7, 5.3, 6.4], "RPBE": [4.1, 5.6, 6.7], "range": [1.8, 1.4, 1.2], "range_without_RPBE": [1.4, 1.1, 0.9]}}, "from_the_gas": {"about": "Of an ideal gas that is trapped at every collision, and then either leaves or takes this step, on 15 sites a nm².", "collisions_per_site_and_s_at_10_Pa": [8100.0, 7400.0, 6800.0], "log10_chance_per_collision": {"rev-vdW-DF2": [0.0, 0.0, 0.0], "r²SCAN+rVV10": [0.0, 0.0, 0.0], "optB88-vdW": [0.0, 0.0, 0.0], "RPBE": [0.0, 0.0, 0.0], "range": [0.0, 0.0, 0.0], "range_without_RPBE": [0.0, 0.0, 0.0]}}}, "in_rev-vdW-DF2": {"apart": {"SiCl2*": "Cl to 1 Ru; Si to 3 Ru", "Cl*": "Cl to 3 Ru", "SiCl*": "Si to 3 Ru"}, "along_the_path": {"before": {"eV_against_the_top_on_the_structures_mesh": -0.1, "parting_Cl1–Si2_Å": 2.24, "bonded": "Cl to 1 Ru; Si to 3 Ru"}, "top": {"eV_against_the_top_on_the_structures_mesh": 0.0, "parting_Cl1–Si2_Å": 2.55, "bonded": "Cl to 1 Ru; Si to 3 Ru"}, "after": {"eV_against_the_top_on_the_structures_mesh": -0.78, "parting_Cl1–Si2_Å": 3.5, "bonded": "Cl to 3 Ru; Si to 3 Ru"}}, "at_the_top": {"bonds_to_the_slab_Å": {"Cl1–Ru(s)": [2.41], "Si2–Ru(s)": [2.34, 2.34, 2.66]}, "own_bonds_Å": {"Cl1–Si2": 2.55, "Si2–Cl3": 2.06}, "bader_charge_e": 0.02, "bader_charges_e": {"Cl1": -0.51, "Si2": 1.24, "Cl3": -0.71}, "work_function_eV": {"clean": 5.3, "with_it": 5.44}, "d_band_centre_of_the_bonded_atoms_when_clean_eV": -1.46, "largest_move_of_a_slab_atom_Å": 0.09, "wavenumbers_cm-1": "106i 35 57 83 118 224 232 260 565", "structure_Å": "Cl1 0.00 0.00 2.39; Si2 0.03 -2.49 1.83; Cl3 0.04 -3.02 3.83; Ru(s) 0.02 -0.52 0.03; Ru(s) -1.41 -2.94 0.05; Ru(s) 1.45 -2.94 0.04"}}, "notes": ["No barrier was sought between the gas and its adsorbed state."], "run_times": ["a search for a fragment's poses with the learned potential PET-MAD (67 atoms): 321 s on 16 vCPUs (AMD EPYC).", "a search for a step's saddles with the learned potential PET-MAD (67 atoms): 577 s on 16 vCPUs (AMD EPYC).", "rev-vdW-DF2 search for a saddle and its ends in our DFT code, with the learned potential PET-MAD choosing the steps, 2 runs (67 atoms): 546 to 1,123 s each on 16 vCPUs (Intel Xeon).", "rev-vdW-DF2 relaxation of a slab in our DFT code (64 atoms): 29 s on 16 vCPUs (AMD EPYC).", "rev-vdW-DF2 single point on a slab in our DFT code, with a search for lower electronic states, 3 runs (64 to 67 atoms): 16 to 612 s each on 16 vCPUs (AMD EPYC, Intel Xeon).", "r²SCAN+rVV10 single point on a slab in our DFT code, with a search for lower electronic states, 2 runs (64 to 67 atoms): 130 to 431 s each on 16 vCPUs (AMD EPYC, Intel Xeon).", "optB88-vdW single point on a slab in our DFT code, with a search for lower electronic states, 2 runs (64 to 67 atoms): 32 to 42 s each on 16 vCPUs (AMD EPYC).", "RPBE single point on a slab in our DFT code, with a search for lower electronic states, 2 runs (64 to 67 atoms): 24 to 41 s each on 16 vCPUs (AMD EPYC).", "searches for saddles and their ends with a learned potential, and not DFT (67 atoms): 10 s on one shared H100.", "rev-vdW-DF2 force constants of an adsorbate by finite differences in our DFT code (67 atoms): 226 s on 16 vCPUs (AMD EPYC)."]}